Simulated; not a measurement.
{"material": "Li(110) on B-ended MoB₂(0001) (rhombohedral MoB₂ structure)", "family": "metal films on borides", "design": {"metal": "Li(110)", "substrate": "MoB2(0001):B"}, "interface": "Li(110) on B-ended MoB₂(0001) (rhombohedral MoB₂ structure)", "metal_structure": "bcc", "model": "A clean film on a clean face, at 0 K. It is strained to a common cell with at least six of its atoms to a layer, and never to a smaller one or a multiple of that, even where the two lattices match, so it usually meets the face at many different sites. The work of adhesion is the work to part them, or twice the metal's surface energy if that is less. The contact angle follows from it by the Young–Dupré equation.", "method": "r²SCAN+rVV10 with PAW at 450 eV, in the DFT code. The learned potential PET-MAD searched for the face's reconstruction and the film's placing, and DFT relaxed the lowest that it found, with the ceramic's lower half held and the film's outer layers rigid. There is no dipole correction. Each material's crystal and surface energy, and an insulator's band edges, were calculated once beforehand, and aren't among this design's timed runs.", "check_against_measurements": {"summary": "The work of adhesion was compared with published wetting, mostly read at second hand (Samsonov 1973, Passerone 2006 and 2007, and others). Nearly all is of liquid drops, whose works were divided by 0.78, the median ratio of the liquids' measured tensions to the calculated surface energies. On 18 pairs, changes were 1.21 J/m² off, against 1.36 for predicting none. All 18 were calculated to wet fully, though 13 were measured at over 90°, perhaps on oxidised faces. Each value is then twice the metal's surface energy, whatever the substrate. With one disputed pair, Cu on TiB₂, the method is no better than predicting no change. The height is unchecked. Those pairs are all on TiB₂, ZrB₂ and HfB₂, so the other borides are unchecked, as are films of Sb, Bi and compounds.", "properties": {"work of adhesion": {"bar": "missed, with an error in a change of 1.21 J/m² where at most 0.45 was allowed, and 55% of signs right where 80% were needed", "least_change_taken_as_resolved": "1.3 J/m²"}}}, "warnings": ["This face's ending names its highest atoms, or an ionic crystal's highest cation, which needn't make up its whole outer plane."], "caution": "Some of these results are doubtful; see the notes after them.", "work_of_adhesion_J_per_m2": 1.1, "work_to_part_J_per_m2": 3.6, "work_to_part_before_sides_relax_J_per_m2": 3.93, "work_to_part_by_PET_MAD_J_per_m2": 3.43, "given_back_as_sides_relax_J_per_m2": {"film": 0.31, "ceramic": 0.02}, "contact_angle_degrees": 0, "metal_surface_energy_J_per_m2": 0.55, "ceramic_surface_energy_mean_of_both_faces_J_per_m2": 3.67, "first_layer_above_highest_ceramic_atom_angstrom": 1.53, "first_layer_to_nearest_ceramic_atom": {"Li–B": {"least_angstrom": 2.3, "mean_angstrom": 2.31, "film_atoms": 9, "film_atoms_near_the_least": 9, "near_means_within_angstrom": 0.35}, "Li–Mo": {"least_angstrom": 3.13, "mean_angstrom": 3.14, "film_atoms": 9, "film_atoms_near_the_least": 9, "near_means_within_angstrom": 0.35}}, "in_the_top_angstrom_of_a_cell_of_the_bare_face": "2 B", "area_angstrom2": 78.4, "film_principal_strains": [0.061, -0.0374], "angle_as_laid_between_film_shortest_in_plane_bond_and_face_shortest_repeat_degrees": 23.4, "k_mesh": [4, 2, 1], "crystals": ["MoB₂ is indexed in R-3m, with a = 3.010 Å, c = 20.848 Å, as DFT relaxed it. It started from the Materials Project's entry mp-2331, which PET-MAD relaxed first."], "structure_relaxed_by_PET_MAD": {"cell_angstrom": [[-3.01, 5.213, 0.0], [-12.038, -5.213, 0.0], [0.0, 0.0, 32.623]], "elements": ["B", "B", "B", "B", "B", "B", "B", "B", "B", "B", "B", "B", "B", "B", "B", "B", "B", "B", "B", "B", "Mo", "Mo", "Mo", "Mo", "Mo", "Mo", "Mo", "Mo", "Mo", "Mo", "B", "B", "B", "B", "B", "B", "B", "B", "B", "B", "B", "B", "B", "B", "B", "B", "B", "B", "B", "B", "Mo", "Mo", "Mo", "Mo", "Mo", "Mo", "Mo", "Mo", "Mo", "Mo", "B", "B", "B", "B", "B", "B", "B", "B", "B", "B", "B", "B", "B", "B", "B", "B", "B", "B", "B", "B", "Mo", "Mo", "Mo", "Mo", "Mo", "Mo", "Mo", "Mo", "Mo", "Mo", "B", "B", "B", "B", "B", "B", "B", "B", "B", "B", "B", "B", "B", "B", "B", "B", "B", "B", "B", "B", "Mo", "Mo", "Mo", "Mo", "Mo", "Mo", "Mo", "Mo", "Mo", "Mo", "Li", "Li", "Li", "Li", "Li", "Li", "Li", "Li", "Li", "Li", "Li", "Li", "Li", "Li", "Li", "Li", "Li", "Li", "Li", "Li", "Li", "Li", "Li", "Li", "Li", "Li", "Li", "Li", "Li", "Li", "Li", "Li", "Li", "Li", "Li", "Li"], "positions_angstrom": [[-10.536, -0.867, 17.824], [-9.031, -3.474, 17.819], [-7.524, -0.869, 17.813], [-6.021, 1.737, 17.815], [-9.029, 1.737, 17.815], [-4.515, -0.869, 17.813], [-3.01, 1.735, 17.822], [-4.516, 4.341, 17.816], [-12.04, -3.477, 17.827], [-13.542, -0.872, 17.822], [-12.039, 0.0, 17.82], [-10.536, -2.606, 17.822], [-9.03, 0.0, 17.816], [-7.524, 2.604, 17.81], [-7.524, -2.605, 17.81], [-6.02, 0.0, 17.81], [-4.515, 2.604, 17.813], [-3.011, -0.002, 17.814], [-1.504, 2.602, 17.823], [-3.01, 5.21, 17.817], [-12.041, -1.738, 16.182], [-10.537, -4.344, 16.182], [-9.034, -1.737, 16.18], [-7.527, 0.869, 16.176], [-10.537, 0.868, 16.179], [-6.022, -1.737, 16.176], [-4.516, 0.869, 16.177], [-6.021, 3.475, 16.177], [-1.506, 0.87, 16.18], [-3.011, 3.474, 16.181], [-12.043, -0.001, 14.612], [-10.538, -2.608, 14.612], [-9.034, -0.001, 14.61], [-7.528, 2.605, 14.608], [-7.529, -2.608, 14.61], [-6.023, -0.001, 14.609], [-4.518, 2.605, 14.61], [-3.013, -0.001, 14.61], [-1.508, 2.605, 14.611], [-3.013, 5.211, 14.612], [-12.043, -1.738, 13.973], [-10.538, -4.344, 13.973], [-9.034, -1.738, 13.972], [-7.529, 0.869, 13.97], [-10.539, 0.869, 13.972], [-6.024, -1.737, 13.97], [-4.519, 0.869, 13.97], [-6.023, 3.476, 13.97], [-1.509, 0.869, 13.972], [-3.014, 3.475, 13.972], [-12.039, 0.0, 12.393], [-10.534, -2.606, 12.393], [-9.029, 0.0, 12.393], [-7.524, 2.607, 12.392], [-7.524, -2.606, 12.393], [-6.019, 0.001, 12.392], [-4.514, 2.607, 12.392], [-3.009, 0.001, 12.392], [-1.505, 2.607, 12.393], [0.0, 0.001, 12.393], [-12.038, -1.738, 10.839], [-10.534, -4.344, 10.839], [-9.029, -1.738, 10.839], [-7.524, 0.869, 10.839], [-10.534, 0.869, 10.839], [-6.019, -1.738, 10.839], [-4.514, 0.869, 10.839], [-6.019, 3.475, 10.839], [-1.505, 0.869, 10.839], [-3.01, 3.475, 10.839], [-10.534, -0.869, 10.789], [-9.029, -3.475, 10.789], [-7.524, -0.869, 10.789], [-6.019, 1.738, 10.789], [-9.029, 1.738, 10.789], [-4.514, -0.869, 10.789], [-3.01, 1.738, 10.789], [-4.514, 4.344, 10.789], [-12.038, -3.475, 10.789], [-13.543, -0.869, 10.789], [-12.038, -0.0, 9.233], [-10.533, -2.607, 9.233], [-9.028, -0.0, 9.233], [-7.524, 2.606, 9.233], [-7.524, -2.607, 9.233], [-6.019, -0.0, 9.233], [-4.514, 2.606, 9.233], [-3.009, -0.0, 9.233], [-1.504, 2.606, 9.233], [-3.009, 5.212, 9.233], [-10.534, -0.869, 7.6], [-9.029, -3.475, 7.6], [-7.524, -0.869, 7.6], [-6.019, 1.737, 7.6], [-9.029, 1.737, 7.6], [-4.514, -0.869, 7.6], [-3.01, 1.737, 7.6], [-4.514, 4.344, 7.6], [-12.038, -3.475, 7.6], [-13.543, -0.869, 7.6], [-12.038, -0.0, 6.978], [-10.534, -2.606, 6.978], [-9.029, -0.0, 6.978], [-7.524, 2.606, 6.978], [-7.524, -2.606, 6.978], [-6.019, -0.0, 6.978], [-4.514, 2.606, 6.978], [-3.01, -0.0, 6.978], [-1.505, 2.606, 6.978], [-3.01, 5.213, 6.978], [-10.534, -0.869, 5.5], [-9.029, -3.475, 5.5], [-7.524, -0.869, 5.5], [-6.019, 1.737, 5.5], [-9.029, 1.737, 5.5], [-4.514, -0.869, 5.5], [-3.01, 1.737, 5.5], [-4.514, 4.344, 5.5], [-12.038, -3.475, 5.5], [-13.543, -0.869, 5.5], [-4.53, 0.888, 19.298], [-3.032, -1.739, 19.294], [-3.011, 3.466, 19.301], [-7.527, 0.844, 19.292], [-6.0, -1.737, 19.284], [-9.027, -1.73, 19.301], [-10.536, 0.905, 19.291], [-13.552, -4.381, 19.296], [-13.55, 0.871, 19.307], [-4.678, 3.369, 22.189], [-1.537, 1.758, 22.205], [0.942, -0.404, 22.149], [-7.413, 1.784, 22.216], [-4.394, -0.047, 22.217], [-10.264, -0.038, 22.179], [-7.166, -1.63, 22.179], [-12.04, -1.736, 19.338], [-9.768, -3.102, 22.159], [-4.741, 1.717, 24.667], [-2.065, -0.021, 24.667], [-2.4, 3.454, 24.667], [-7.081, -0.021, 24.667], [-4.406, -1.758, 24.667], [-9.422, -1.758, 24.667], [-9.757, 1.717, 24.667], [-11.763, -3.496, 24.667], [-12.097, -0.021, 24.667], [-4.908, 3.454, 27.123], [-2.233, 1.717, 27.123], [0.443, -0.021, 27.123], [-7.249, 1.717, 27.123], [-4.573, -0.021, 27.123], [-9.589, -0.021, 27.123], [-6.914, -1.758, 27.123], [-11.93, -1.758, 27.123], [-9.255, -3.496, 27.123]]}, "structure_relaxed_by_DFT": {"cell_angstrom": [[-3.01, 5.213, 0.0], [-12.038, -5.213, 0.0], [0.0, 0.0, 32.623]], "elements": ["B", "B", "B", "B", "B", "B", "B", "B", "B", "B", "B", "B", "B", "B", "B", "B", "B", "B", "B", "B", "Mo", "Mo", "Mo", "Mo", "Mo", "Mo", "Mo", "Mo", "Mo", "Mo", "B", "B", "B", "B", "B", "B", "B", "B", "B", "B", "B", "B", "B", "B", "B", "B", "B", "B", "B", "B", "Mo", "Mo", "Mo", "Mo", "Mo", "Mo", "Mo", "Mo", "Mo", "Mo", "B", "B", "B", "B", "B", "B", "B", "B", "B", "B", "B", "B", "B", "B", "B", "B", "B", "B", "B", "B", "Mo", "Mo", "Mo", "Mo", "Mo", "Mo", "Mo", "Mo", "Mo", "Mo", "B", "B", "B", "B", "B", "B", "B", "B", "B", "B", "B", "B", "B", "B", "B", "B", "B", "B", "B", "B", "Mo", "Mo", "Mo", "Mo", "Mo", "Mo", "Mo", "Mo", "Mo", "Mo", "Li", "Li", "Li", "Li", "Li", "Li", "Li", "Li", "Li", "Li", "Li", "Li", "Li", "Li", "Li", "Li", "Li", "Li", "Li", "Li", "Li", "Li", "Li", "Li", "Li", "Li", "Li", "Li", "Li", "Li", "Li", "Li", "Li", "Li", "Li", "Li"], "positions_angstrom": [[-10.535, -0.867, 17.799], [-9.029, -3.473, 17.787], [-7.523, -0.868, 17.786], [-6.02, 1.737, 17.785], [-9.028, 1.738, 17.783], [-4.514, -0.868, 17.785], [-3.009, 1.736, 17.788], [-4.515, 4.342, 17.787], [-12.038, -3.475, 17.794], [-13.541, -0.87, 17.793], [-12.038, 0.001, 17.791], [-10.535, -2.604, 17.793], [-9.029, 0.001, 17.787], [-7.524, 2.606, 17.784], [-7.523, -2.604, 17.785], [-6.019, 0.0, 17.784], [-4.515, 2.606, 17.787], [-3.01, -0.001, 17.786], [-1.503, 2.605, 17.795], [-3.009, 5.211, 17.787], [-12.037, -1.737, 16.194], [-10.532, -4.343, 16.193], [-9.03, -1.736, 16.192], [-7.523, 0.868, 16.189], [-10.533, 0.869, 16.191], [-6.017, -1.737, 16.189], [-4.513, 0.87, 16.189], [-6.018, 3.476, 16.19], [-1.503, 0.869, 16.191], [-3.007, 3.475, 16.193], [-12.038, 0.0, 14.628], [-10.533, -2.606, 14.628], [-9.028, 0.001, 14.626], [-7.523, 2.607, 14.626], [-7.524, -2.606, 14.627], [-6.018, 0.001, 14.625], [-4.513, 2.607, 14.627], [-3.008, 0.001, 14.626], [-1.503, 2.607, 14.628], [-3.008, 5.213, 14.628], [-12.038, -1.737, 14.003], [-10.533, -4.344, 14.002], [-9.029, -1.737, 14.002], [-7.524, 0.869, 14.0], [-10.534, 0.869, 14.001], [-6.019, -1.737, 14.0], [-4.513, 0.869, 14.0], [-6.018, 3.476, 14.001], [-1.504, 0.869, 14.002], [-3.008, 3.476, 14.002], [-12.038, -0.0, 12.403], [-10.533, -2.606, 12.403], [-9.029, -0.0, 12.402], [-7.524, 2.606, 12.401], [-7.524, -2.606, 12.402], [-6.019, -0.0, 12.401], [-4.514, 2.607, 12.402], [-3.009, 0.0, 12.402], [-1.504, 2.606, 12.403], [0.001, -0.0, 12.403], [-12.038, -1.738, 10.839], [-10.534, -4.344, 10.839], [-9.029, -1.738, 10.839], [-7.524, 0.869, 10.839], [-10.534, 0.869, 10.839], [-6.019, -1.738, 10.839], [-4.514, 0.869, 10.839], [-6.019, 3.475, 10.839], [-1.505, 0.869, 10.839], [-3.01, 3.475, 10.839], [-10.534, -0.869, 10.789], [-9.029, -3.475, 10.789], [-7.524, -0.869, 10.789], [-6.019, 1.738, 10.789], [-9.029, 1.738, 10.789], [-4.514, -0.869, 10.789], [-3.01, 1.738, 10.789], [-4.514, 4.344, 10.789], [-12.038, -3.475, 10.789], [-13.543, -0.869, 10.789], [-12.038, -0.0, 9.233], [-10.533, -2.607, 9.233], [-9.028, -0.0, 9.233], [-7.524, 2.606, 9.233], [-7.524, -2.607, 9.233], [-6.019, -0.0, 9.233], [-4.514, 2.606, 9.233], [-3.009, -0.0, 9.233], [-1.504, 2.606, 9.233], [-3.009, 5.212, 9.233], [-10.534, -0.869, 7.6], [-9.029, -3.475, 7.6], [-7.524, -0.869, 7.6], [-6.019, 1.737, 7.6], [-9.029, 1.737, 7.6], [-4.514, -0.869, 7.6], [-3.01, 1.737, 7.6], [-4.514, 4.344, 7.6], [-12.038, -3.475, 7.6], [-13.543, -0.869, 7.6], [-12.038, -0.0, 6.978], [-10.534, -2.606, 6.978], [-9.029, -0.0, 6.978], [-7.524, 2.606, 6.978], [-7.524, -2.606, 6.978], [-6.019, -0.0, 6.978], [-4.514, 2.606, 6.978], [-3.01, -0.0, 6.978], [-1.505, 2.606, 6.978], [-3.01, 5.213, 6.978], [-10.534, -0.869, 5.5], [-9.029, -3.475, 5.5], [-7.524, -0.869, 5.5], [-6.019, 1.737, 5.5], [-9.029, 1.737, 5.5], [-4.514, -0.869, 5.5], [-3.01, 1.737, 5.5], [-4.514, 4.344, 5.5], [-12.038, -3.475, 5.5], [-13.543, -0.869, 5.5], [-4.522, 0.888, 19.324], [-3.027, -1.737, 19.334], [-3.01, 3.467, 19.334], [-7.525, 0.848, 19.321], [-5.998, -1.739, 19.324], [-9.02, -1.728, 19.334], [-10.54, 0.903, 19.322], [-13.542, -4.378, 19.324], [-13.545, 0.871, 19.32], [-4.66, 3.346, 22.188], [-1.473, 1.7, 22.204], [1.072, -0.476, 22.13], [-7.44, 1.744, 22.22], [-4.362, -0.021, 22.219], [-10.32, 0.006, 22.204], [-7.169, -1.622, 22.192], [-12.035, -1.735, 19.387], [-9.866, -3.044, 22.139], [-4.74, 1.72, 24.672], [-2.065, -0.017, 24.672], [-2.4, 3.458, 24.672], [-7.081, -0.017, 24.672], [-4.406, -1.755, 24.672], [-9.422, -1.755, 24.672], [-9.756, 1.72, 24.672], [-11.763, -3.492, 24.672], [-12.097, -0.017, 24.672], [-4.908, 3.458, 27.128], [-2.232, 1.72, 27.128], [0.443, -0.017, 27.128], [-7.248, 1.72, 27.128], [-4.573, -0.017, 27.128], [-9.589, -0.017, 27.128], [-6.914, -1.755, 27.128], [-11.93, -1.755, 27.128], [-9.255, -3.492, 27.128]]}, "work_of_adhesion_is_capped": "The calculated work to part is larger than the metal's own work of cohesion, so the work of adhesion is the latter. The work to part is the interface's, and a margin of under about 0.1 J/m² doesn't settle which would break first.", "notes_on_the_results": {"warnings": ["The first layer's atoms have moved sideways against one another by 1.1 Å in rms, so that layer has turned or rearranged under the rest of the film, and the results are for that structure. In PET-MAD this placing takes 3.43 J/m² to part, against a median of 3.43 for all 16.", "Relaxed from where they part, the two sides would give 3.74 J/m². The work to part is less, since a side lies lower when it's relaxed as it was first made.", "In every placing that PET-MAD tried, some atom left its layer, so this interface is not abrupt."]}, "run_times": ["search of a film's placings with PET-MAD (156 atoms): 249 s on 16 vCPUs (AMD EPYC).", "r²SCAN+rVV10 relaxation of a slab, 5 runs (36 to 156 atoms): 27 to 175 s each on 16 vCPUs (AMD EPYC)."]}